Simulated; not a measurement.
{"formula": "Ru2BrCl5", "space_group": "Pmmn", "property": "Mössbauer parameters", "of": {"nucleus": "99Ru"}, "method": {"name": "r²SCAN+rVV10", "program": "dft", "known_error": "In our tests its isomer shifts missed 11 measured ones by 0.06 mm/s on average, of a range of 1.9."}, "notes": ["The parameters are for atoms at rest. Velocities are for the γ ray of 89.4 keV. The coupling is eQVzz, for the excited level's tabulated quadrupole moment Q of +231 mb (Stone, IAEA, INDC(NDS)-0833, 2021).", "The hyperfine field rests on the calculated magnetic order, leaves out its orbital and dipolar parts, which can be as large, and isn't given as a value. In our tests on two oxides, with parallel spins, it was 0.9 and 2.9 times the measured one.", "The isomer shift is against Ru metal, from the density at the nucleus by a straight line that is fitted to the measured shifts of 11 sites. Four of those are complex ions, which we calculated in salts of our own choice. We haven't compared this nucleus's calculated couplings with measured ones.", "The gradients are those of the magnetic state, whose order, uneven filling of the orbitals or slight distortion can give a site a gradient or an asymmetry that the structure's symmetry forbids.", "The gradient at Ru depends on how its open d shell is filled, which spin–orbit coupling, left out here, can change. In our tests on four salts of Fe with nearly degenerate d orbitals, the splittings were mostly 1.6 to 3 times too large.", "The remaining notes are on the crystal's structure and ground state.", "Without a U, r²SCAN+rVV10 can turn an insulating oxide or halide with moments into a metal.", "r²SCAN+rVV10 can give a metal moments that are too large, or that the real one lacks, and can choose the wrong order."], "caution": "The crystal's structure or ground state is in some doubt; see the notes after the results.", "structure": {"origin_choice": 2, "cell": {"a": 5.642, "b": 10.529, "c": 6.182}, "sites": [["Ru", "4f", 0.5, 0.25, 0.2486], ["Br", "2a", 0.25, 0.25, 0.9193], ["Cl", "2b", 0.25, 0.75, 0.4436], ["Cl", "4e", 0.25, 0.094, 0.3991], ["Cl", "4e", 0.25, 0.5942, 0.9012]], "relaxed_in": "r²SCAN+rVV10", "starting_structure": "a calculated one, made by putting other elements into a structure from the Materials Project or the Crystallography Open Database and relaxing it with the learned potential PET-OMat"}, "values": {"sites": {"Ru": {"isomer_shift_mm_per_s": -0.64, "quadrupole_coupling_mm_per_s": 0.79, "Vzz_1e21_V_per_m2": 10.2, "asymmetry": 0.05, "Vzz_axis": "along a", "contact_hyperfine_field_T": null}}}, "ground_state": {"method": "r²SCAN+rVV10", "program": "dft", "energy_above_hull_meV_per_atom": 9, "magnetic_order": "ferromagnetic", "kind_of_order_is_decided_in_this_method": false}, "notes_on_the_results": {"notes": ["At Ru the calculation gives a contact hyperfine field of −4.2 T, counted as positive along the crystal's net spin moment.", "By Löwdin's projections, Ru's d orbitals hold 6.92 electrons, and dxy + dx²−y² − (dxz + dyz)/2 − dz² is +0.25, with z along the axis of Vzz. These counts move charge from anions to cations, so they compare only between sites with like neighbours, and to about 0.03 electron. A positive imbalance makes Vzz more positive, but uneven p orbitals, which aren't counted, often outweigh it.", "The remaining notes are on the crystal's structure and ground state.", "The magnetic order is undecided, since the lowest states are too close to rank with confidence."]}, "run_times": {"this_property": ["r²SCAN+rVV10 single point with electric field gradients, 2 runs (16 atoms, spin-polarised): 27 s (252 k-points) and 83 s (540 k-points) on 16 vCPUs (AMD EPYC).", "r²SCAN+rVV10 single point (16 atoms, 280 k-points, spin-polarised): 90 s on 16 vCPUs (Intel Xeon).", "Together these used 53 vCPU-minutes."]}}